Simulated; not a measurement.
{"formula": "Li2PuCl8", "space_group": "C2/m", "property": "refractive index and optical absorption", "method": {"name": "r²SCAN+rVV10 by independent particles, moved to HSE06's gap, without excitons, local fields, phonons or spin–orbit coupling", "program": "dft", "known_error": "We have no test on magnets, and in our tests on 54 other crystals with direct gaps over 1.2 eV, it missed the refractive index measured below the gap by 3% on average."}, "notes": ["Spin–orbit coupling, which is left out, splits a partly filled f shell, and may change the gap and this spectrum markedly.", "The onsets share the error of HSE06's gap. We have no test on such magnets, and in our tests on four magnetic dioxides of actinides HSE06 missed the measured gap by 0.3 eV on average.", "Coordinates of k are in the reciprocal axes of the conventional cell.", "The remaining notes are on the crystal's structure and ground state.", "A partly filled 5f shell has several states in r²SCAN, and a calculation can end in one that is up to 0.1 eV per atom above the lowest, with another gap and another ranking of the magnetic orders.", "r²SCAN puts the filled 5f levels of plutonium too high and the empty ones too low, so the real gap may be much wider than r²SCAN's, as it was by 1.5 to 2 eV in our tests of three dioxides.", "r²SCAN+rVV10 can choose the wrong magnetic order, or give one to a crystal that really has none."], "caution": "Some of these results are doubtful; see the notes after them.", "structure": {"cell": {"a": 10.314, "b": 9.919, "c": 6.589, "beta": 113.51}, "sites": [["Li", "4i", 0.1915, 0, 0.6637], ["Pu", "2a", 0, 0, 0], ["Cl", "4i", 0.2417, 0, 0.349], ["Cl", "4i", 0.4548, 0, 0.8331], ["Cl", "8j", 0.0942, 0.1734, 0.7975]], "relaxed_in": "r²SCAN+rVV10", "starting_structure": "a calculated one from the Alexandria database"}, "values": {"refractive_index_at_long_wavelengths": 1.74, "electronic_permittivity": 3.04, "refractive_index_at_589_nm": 1.8, "refractive_index_at_589_nm_by_polarisation": {"along b": 1.69, "at 5° from a": 1.73, "nearly perpendicular to the ab plane": 1.96}, "birefringence_at_long_wavelengths": 0.226, "birefringence_at_589_nm": 0.274, "abbe_number": null, "onset_of_direct_absorption_at_1_per_μm_eV": 2.6, "onset_above_band_gap_eV": 0.03, "onset_of_direct_absorption_at_10_per_μm_eV": 3.81, "direct_absorption_at_589_nm_per_μm": 0, "efficiency_of_an_ideal_solar_cell_0.5_μm_thick_by_direct_absorption_percent": 6.1}, "ground_state": {"method": "r²SCAN+rVV10", "program": "dft", "energy_above_hull_meV_per_atom": 84, "magnetic_order": "ferromagnetic", "kind_of_order_is_decided_in_this_method": false}, "notes_on_the_results": {"notes": ["Every transition is moved up by 1.37 eV, which makes the least direct gap 2.57 eV, as in HSE06. That is also its band gap.", "The transition across r²SCAN+rVV10's least direct gap, at the zone-boundary point k = (0, 0, 0.5), is forbidden or nearly so: its Kane energy 2|p|²/m is under 0.01 eV. No transition at that point up to 3.0 eV higher has a mean Kane energy of 1 eV.", "Some polarisation reaches 1 per μm at 2.58 eV, and at 3.29 eV all of them do, a spread of 0.71 eV. The first polarisation lies perpendicular to the ab plane and the last at 29° from a, 61° apart. In between, the strongest absorption falls back to 0.13 per μm, at 2.80 eV.", "Up to 10 eV, the mean ε₂, smoothed by 0.1 eV, has 5 peaks, of which the lowest in energy and the most prominent are 1.1 at 3.9 eV, 2.6 at 5.6 eV, 2.5 at 7.0 eV and 3.4 at 9.8 eV.", "The mean index rises by 0.0708 from 656 to 486 nm, for an Abbe number of 11.3, which doesn't count, since the crystal absorbs at or near those wavelengths.", "Sunlight (AM1.5G) offers 5.3 mA/cm² above the band gap of 2.57 eV, of which a film 500 nm thick on a mirror, with no reflection at its front, absorbs 3.0. With only the radiative loss of a perfect absorber with that gap, a film's efficiency would be 6.1%. That is as uncertain as the absorption near the edge.", "The shift exceeds the gap that it corrects, so the strength of the absorption near the edge is uncertain. Where that absorption is strong, the index is uncertain too, even at long wavelengths. In a magnet one shift for all transitions is crude, and those within an ion's own shell, which colour many such crystals, are missing. Local fields would lower the index and the absorption most for light polarised perpendicular to its layers. In our tests on four layered semiconductors, that index less the one within the layers was 0.2 to 0.6 too high, so a large birefringence may be half the real one, and a small one many times too small or of the wrong sign. With Pu, spin–orbit coupling could lower the edge by anything from almost nothing to about 1.2 eV, and no value from this spectrum is corrected for that. If p, d or f levels of Pu form a band edge, spin–orbit coupling mixes them, which can brighten a weak or forbidden transition, though not one that parity forbids, and can shrink the spread between polarisations. r²SCAN+rVV10 misplaces the f levels of Pu, so the transitions from or to them are unreliable.", "The remaining notes are on the crystal's structure and ground state.", "The ground state's moments on plutonium are the spins alone, without the orbital moments that spin–orbit coupling brings. The real moments on plutonium, and their order, may be quite different, or they may vanish.", "The magnetic order is undecided, since the lowest states are too close to rank with confidence."]}, "run_times": {"this_property": ["HSE06 single point with band energies (11 atoms, 36 k-points, bands at 8 k-points, spin-polarised): 8.2 min on 16 vCPUs (Intel Xeon).", "PBEsol+U single point, 2 runs (11 atoms, 12 k-points, spin-polarised): 7 to 8 s each on 4 vCPUs (Intel Xeon).", "PBEsol+U search for the lowest filling of the orbitals (11 atoms, 12 k-points, spin-polarised, light settings): 57 s on 4 vCPUs (Intel Xeon).", "HSE06 single point with band energies, with its SCF unconverged, 2 runs (11 atoms, 36 k-points, bands at 8 k-points, spin-polarised): 38 to 81 s each on 16 vCPUs (AMD EPYC).", "r²SCAN+rVV10 single point with independent-particle optics, 2 runs (11 atoms, 120 k-points, spin-polarised): 49 s (1 k-point for the optics, 30 empty bands) and 3.2 min (68 empty bands, k·p interpolation between the k-points) on 16 vCPUs (Intel Xeon).", "Together these used 3.9 vCPU-hours."]}}